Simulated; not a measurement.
{"formula": "CuAuGa2O4", "space_group": "P-6m2", "property": "point defect", "of": {"defect": "O vacancy", "site": ["O", "2h", "1/3", "2/3", 0.3236]}, "method": {"name": "DD-RSH-CAM supercell at one k-point, with the atoms held where r²SCAN left them after a search in PBEsol, and corrected for its size", "program": "VASP 6.6.1, with our DFT code for the band gap and the permittivities, and pydefect 0.10.1 for the correction", "known_error": "Seven anion vacancies' levels were 0.2 eV from measured ones on average."}, "notes": ["Only the nearest neighbours are listed, so longer bonds may be left out.", "The remaining notes are on the crystal's structure and ground state.", "r²SCAN binds monovalent Cu in oxides too weakly against divalent Cu and the metal, by about 0.1 eV for each Cu atom in our test against measurement. So it makes Cu₂O unstable against CuO and Cu, though the real one is stable.", "r²SCAN puts Cu's and Ag's filled d levels too high, so such a compound's gap is typically 0.8 to 1.5 eV too narrow, and can close."], "caution": "Some of these results are doubtful; see the notes after them.", "values": {"host_band_gap_eV": 1.88, "stable_charges": [0], "further_charges_may_be_stable": true, "transition_levels": []}, "structure": {"cell": {"a": 2.986, "c": 11.879}, "sites": [["Cu", "1a", 0, 0, 0], ["Au", "1d", "1/3", "2/3", 0.5], ["Ga", "2i", "2/3", "1/3", 0.2402], ["O", "2g", 0, 0, 0.1556], ["O", "2h", "1/3", "2/3", 0.3236]], "relaxed_in": "r²SCAN", "starting_structure": "a calculated one from the Open Quantum Materials Database"}, "ground_state": {"method": "r²SCAN", "program": "our DFT code", "energy_above_hull_meV_per_atom": 77, "magnetic_order": "none"}, "notes_on_the_results": {"notes": ["Charges from +2 to 0 were calculated, in a supercell of 96 atoms whose images lie 10.3 Å apart. There, at one mean-value k-point, away from Γ, VASP relaxed seven defect structures with PBEsol, and then, with r²SCAN, the best at each charge that the defect held. A relaxation stops, often at its first step in the second functional, once it is predicted to gain under 4 meV more in the first or 8 meV in the second, and that gain is counted. One that runs out of steps may have up to 50 meV left. The size correction (after Kumagai and Oba) uses a static permittivity of 8.1 to 12.3 by axis. Of two sites it is on the one that is lowest at a charge of +2, by 1.24 eV in PBEsol. Its other charges were started only there, and on another site its levels may differ.", "VASP then ran DD-RSH-CAM on one of the defect's structures and on the perfect cell, with the atoms held. Those are the states that were stable in r²SCAN or might become so, and the hybrid hasn't tested any other charge. The valence-band top is the perfect cell's highest level, moved by r²SCAN's step from its k-point to the true top, and the gap of 1.9 eV is DD-RSH-CAM's by our DFT code. These values leave out spin–orbit coupling, which narrows the ground state's gap by 0.09 eV. DD-RSH-CAM's share of exact exchange falls from 100% at short range to 15% at long range, which is the inverse of the crystal's electronic permittivity, and is half way between at 0.3 Å. Where a band edge is made of d levels whose shell isn't full, DD-RSH-CAM's gap can be far too wide: by 1 to 3 eV in the monoxides from MnO to NiO (Liu et al., 2020, J. Phys.: Condens. Matter 32, 015502). In our tests it is 0.7 eV too wide in TiO₂, whose shell is empty, and in LiCoO₂, whose cobalt has no moment, it is 6.5 eV where HSE06 gives 4.2. In our tests DD-RSH-CAM gives Cu₂O its measured gap, but makes those of CuCl, CuBr and CuI 0.5 to 0.8 eV too wide.", "The defect is neutral at every Fermi level, with no level found in the gap. No positive state was found to be stable in the gap. No negative state was found to be stable in the gap.", "Counting from the valence-band top, the study from r²SCAN's energies, in HSE06's gap of 1.5 eV, has no level in the gap.", "At a charge of 0, one Au atom nearby moves 1.1 Å towards the site, and then has 3 Ga at 2.63 Å, 6 Au at 3.14 Å and 7 O at 3.17 to 3.19 Å.", "No run was made at a negative charge, since the search stops where PBEsol shows no level of the defect's own for more electrons, so such a state isn't ruled out."]}, "run_times": {"this_property": ["Our DFT code, r²SCAN DFPT permittivity and Born charges with their ground state (8 atoms, 243 k-points, further k-points of its own for the field's response): 24 s on 4 vCPUs (AMD EPYC).", "Our DFT code, RPA@r²SCAN dielectric matrix at one q-point with its ground state (8 atoms, 9 k-points, 823 empty bands, 150 eV screening cutoff): 27 s on 4 vCPUs (Intel Xeon).", "Our DFT code, DD-RSH-CAM single point (8 atoms, 243 k-points): 37 s on 16 vCPUs (Intel Xeon).", "Our DFT code, DD-RSH-CAM's screened stand-in single point with band energies (8 atoms, 243 k-points, bands at 2 k-points): 62 s on 16 vCPUs (Intel Xeon).", "Our DFT code, r²SCAN single point (8 atoms, 128 k-points): 10 s on 4 vCPUs (Intel Xeon).", "Our DFT code, HSE06 single point with band energies (8 atoms, 243 k-points, bands at 2 k-points): 48 s on 16 vCPUs (Intel Xeon).", "Our DFT code, r²SCAN single point with band energies (8 atoms, 300 k-points, bands at 4 k-points): 9 s on 4 vCPUs (Intel Xeon).", "Our DFT code, r²SCAN DFPT Γ-point phonons, permittivity and Born charges with their ground state (8 atoms, 243 k-points, further k-points of its own for the field's response): 52 s on 16 vCPUs (Intel Xeon).", "pydefect, finite-size charge corrections, 4 runs: 2 s each on 4 vCPUs (AMD EPYC), summing to 8 s.", "Its runs, timed or not, include those on the perfect crystal, and the semilocal search for the defect's structures."]}}